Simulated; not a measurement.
{"formula": "V12AlGe3", "space_group": "Pmmm", "property": "altermagnetism and spin splitting", "method": {"name": "r²SCAN", "program": "dft", "known_error": "Its classing of a given order agreed with a second analysis for all 137 antiferromagnets in our tests, so it is as sure as the calculated order and structure."}, "notes": ["In the calculated order, spins are opposed in all of the V1–V1 pairs at 2.36 Å and in all of the V3–V4 pairs at 2.36 Å. An element's sites are numbered as they come in the structure. The real crystal's pattern can be another."], "caution": "The crystal's structure or ground state is in some doubt; see the notes after the results.", "values": {"is_altermagnet": false, "largest_spin_moment_within_a_sphere_μB": 0.77, "best_other_order_less_best_altermagnet_meV_per_magnetic_atom": -2.4}, "structure": {"cell": {"a": 4.766, "b": 4.766, "c": 9.497}, "sites": [["V", "2m", 0, 0.2525, 0], ["V", "2n", 0, 0.2521, 0.5], ["V", "2s", 0.5, 0, 0.1261], ["V", "2s", 0.5, 0, 0.3747], ["V", "4x", 0.2485, 0.5, 0.2517], ["Al", "1f", 0.5, 0.5, 0], ["Ge", "1h", 0.5, 0.5, 0.5], ["Ge", "2q", 0, 0, 0.251]], "relaxed_in": "r²SCAN", "starting_structure": "a calculated one from the Materials Project"}, "ground_state": {"method": "r²SCAN", "program": "dft", "energy_above_hull_meV_per_atom": 26, "magnetic_order": "antiferromagnetic", "kind_of_order_is_decided_in_this_method": false}, "notes_on_the_results": {"notes": ["It isn't an altermagnet, since a translation takes one spin's atoms to the other's, which makes the two spins' bands the same at every k-point. Of the orders that were searched, the best altermagnet lies within 4 meV per magnetic atom of it, which is too close to rank. The two oppose about the same shares of the near pairs of spins, so a list of orders by those shares may show them as one.", "The remaining notes are on the crystal's structure and ground state.", "The magnetic order is undecided, since the lowest states are too close to rank with confidence. DFT often gives a metal weak moments that the real one lacks, so this one's may not be real."]}}